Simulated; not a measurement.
{"material": "amorphous SiO₂/largely crystalline HfO₂ with an oxide layer of 50% Sr and 50% Y", "family": "dipole layers between amorphous silica and largely crystalline hafnia", "design": {"dopant": "Sr", "codopant": "Y", "share": 50}, "added_cations_1e14_per_cm2": {"Sr": 3.63, "Y": 3.63}, "method": "Learned potentials made this structure. NEP89 quenched the two films, and PET-MAD relaxed them, and then, with every mass set to 25 u, melted the middle of the stack at 5000 K, held it at 3200 K for 4.5 ps, cooled it to 1400 K in 9 ps and then to 100 K, and relaxed it. r²SCAN at 500 eV (PAW, Γ point, dipole correction) then relaxed it for up to 12 steps, towards 0.12 eV/Å. Atoms tagged 0 stayed where the potentials put them, and those tagged 2 moved as one body. The undoped stacks' and crystalline oxides' values were calculated beforehand in the DFT code, with the same PAW files. A threshold shift is the vacuum step of a blank, which is the same stack with a layer of HfO₂, less this stack's.", "check_against_measurements": "This method missed its check: for six elements, differences between mean shifts were 0.32 V off, where 0.25 was allowed and predicting no change gives 0.44. That supports a large change's direction, and not its size. The other quantities are unchecked. Measured with Sr alone, in other stacks: the most negative of five caps of unknown dose (Kirsch et al., Applied Physics Letters, 2008), whose shifts were 0.25 to 0.6 V in size (Sivasubramani et al., VLSI Symposium 2007). Measured with Y alone, in other stacks: −0.14 V for 0.1 nm of its oxide, and −0.22 V for 0.7 nm (Zheng et al., IEEE Transactions on Electron Devices, 2022).", "limits": "There is no silicon channel, gate metal or fixed charge, and the layer was put at the interface by hand. The potentials have no explicit long-range electrostatics. PET-MAD's energies favour large dipoles more than r²SCAN's do, so it probably exaggerates differences between layers. The slab's free faces can set its gap. The melt's height is fixed by an assumed volume for each oxide, which the added thickness mostly repeats.", "note": "This is one small glass. Its step scatters from glass to glass by 0.6 to 1.2 V, depending on the layer, so only the mean of many is a prediction. A state's shares are as the DFT code divides it among the atoms, and another division would give other shares.", "zero_of_the_shifts": "The blank only adds HfO₂ to HfO₂, which should shift nothing, yet its vacuum step lies 0.26 ± 0.05 V from that of the stack with no layer, for an unknown cause. So the zero of these shifts is unsure by about that much, and those from the blank were mostly more negative than the measured ones.", "threshold_shift_of_all_cells_V": {"mean": -0.611, "standard_error": 0.078, "cells": 128, "mean_from_the_stack_with_no_layer": -0.346}, "r2SCAN": {"vacuum_step_hafnia_less_silica_eV": -0.927, "slab_gap_eV": 3.988, "highest_filled_state_shares": {"O": 0.91, "Si": 0.01, "Hf": 0.05, "Y": 0.0, "Sr": 0.02}, "lowest_empty_state_shares": {"O": 0.39, "Si": 0.0, "Hf": 0.61, "Y": 0.0, "Sr": 0.0}, "threshold_shift_V": -0.763, "largest_force_left_eV_per_angstrom": 0.9, "dopants": {"Sr": {"effective_coordination_number": 5.41, "oxygen_bond_angstrom": 2.569, "share_of_its_oxygens_on_Si": 0.5, "share_of_its_oxygens_on_Hf": 0.5}, "Y": {"effective_coordination_number": 5.84, "oxygen_bond_angstrom": 2.271, "share_of_its_oxygens_on_Si": 0.29, "share_of_its_oxygens_on_Hf": 0.79}}, "Si_O_Si_bridges": 43, "oxygens_on_one_Si": 10, "O_O_bonds": 0}, "structure_from_the_learned_potentials": {"cell_angstrom": [10.5, 10.5, 29.0], "elements": "O O O O O O O O O Si O O Si Si O Si Si Si O O O O O O O Si O O O O O Si O O O O O O O O O O Si Si Si O Si O O O Si O O O Si Si O O Si Si Si O Si O Si Si O O Si O Si Si O Hf O O O O O O O Hf Hf O O O Hf Hf O Hf O O O Hf Hf O Hf O O O Hf O O O O O O Hf O O O O Hf O O Hf O Hf Hf O O O O Hf O Hf O O O O O Hf O Hf Hf O Hf Hf O Hf O Hf O O O Y Sr O Sr Sr O Y O Y O O O Y Sr O O O", "tags": "100100010010101110101101110110001101111000110010000000101110111110110000222121121221112121122211111112121211212221111122122112111222221221222122111111111111111111", "positions_angstrom": [[2.619, 2.582, 10.243], [7.977, 2.748, 6.81], [0.426, 9.484, 7.393], [2.881, 9.488, 12.626], [2.584, 2.646, 5.683], [4.185, 0.449, 6.144], [9.515, 9.741, 5.206], [1.541, 5.779, 9.756], [2.039, 4.202, 7.709], [7.746, 1.691, 8.006], [1.894, 0.104, 10.305], [6.371, 1.012, 7.549], [2.685, 1.193, 9.408], [0.568, 9.525, 5.766], [9.35, 5.922, 19.568], [5.274, 4.967, 9.587], [1.429, 5.638, 11.36], [9.56, 9.828, 8.18], [8.695, 0.252, 11.419], [1.297, 8.131, 5.269], [8.34, 6.137, 10.153], [6.422, 0.001, 10.367], [8.597, 4.931, 5.569], [9.253, 7.986, 11.862], [7.663, 2.118, 9.582], [3.551, 3.322, 11.39], [0.085, 3.268, 6.181], [10.386, 3.506, 14.087], [5.536, 6.145, 10.64], [8.351, 9.051, 7.425], [9.152, 0.88, 8.01], [5.559, 10.349, 6.802], [3.945, 2.743, 12.85], [0.055, 5.115, 11.951], [2.138, 6.81, 7.445], [4.226, 0.751, 9.46], [9.756, 9.253, 9.653], [7.188, 2.133, 12.172], [2.686, 4.656, 11.809], [9.245, 4.48, 8.153], [2.243, 1.184, 7.835], [7.773, 6.522, 7.52], [8.084, 6.917, 11.588], [2.89, 7.894, 12.98], [9.147, 3.828, 6.644], [1.614, 5.299, 5.386], [2.533, 0.233, 16.197], [8.038, 7.598, 5.183], [1.598, 0.23, 5.433], [6.657, 4.666, 8.78], [1.607, 3.85, 6.191], [4.051, 5.562, 8.703], [10.165, 6.702, 6.549], [6.602, 9.758, 5.662], [7.438, 1.165, 10.913], [1.216, 6.734, 6.11], [4.098, 0.133, 15.875], [6.834, 7.992, 11.609], [5.143, 9.945, 9.547], [2.69, 1.112, 6.266], [5.32, 7.59, 11.281], [1.816, 7.095, 12.017], [9.61, 9.436, 11.249], [4.57, 8.689, 10.385], [1.764, 10.472, 11.938], [8.066, 5.465, 8.7], [4.875, 3.7, 10.5], [1.667, 1.387, 12.635], [8.619, 6.443, 6.147], [5.19, 9.317, 8.034], [2.451, 5.576, 8.457], [8.099, 9.102, 5.813], [5.572, 3.949, 21.999], [4.102, 7.45, 23.387], [2.807, 2.203, 23.762], [6.768, 2.12, 16.635], [5.249, 9.199, 23.812], [7.182, 0.055, 18.147], [9.767, 0.617, 18.373], [8.102, 3.951, 21.809], [1.889, 1.668, 15.683], [6.689, 5.699, 22.29], [1.438, 2.202, 22.287], [1.69, 2.151, 20.037], [6.826, 5.74, 20.152], [4.275, 2.311, 20.047], [1.439, 9.201, 22.285], [0.322, 5.416, 18.264], [0.0, 2.199, 23.813], [5.748, 2.176, 18.431], [4.105, 5.71, 19.703], [2.808, 9.204, 23.759], [2.806, 5.706, 23.761], [4.102, 0.449, 23.389], [8.177, 4.191, 19.691], [4.649, 3.848, 18.08], [3.113, 3.955, 19.61], [4.711, 0.421, 18.55], [1.798, 4.065, 18.017], [9.402, 1.981, 16.154], [8.329, 0.26, 16.527], [2.852, 7.451, 21.802], [7.006, 7.456, 17.994], [5.247, 5.699, 23.812], [4.268, 7.775, 18.328], [8.057, 5.702, 23.766], [7.215, 2.244, 19.936], [8.296, 3.648, 16.316], [0.322, 3.952, 22.0], [6.936, 9.188, 20.262], [0.323, 7.452, 21.999], [0.001, 9.201, 23.812], [9.353, 7.451, 23.392], [2.069, 9.239, 20.018], [9.449, 8.9, 19.606], [1.71, 2.813, 14.048], [9.669, 5.379, 16.519], [8.013, 7.504, 19.701], [4.101, 3.949, 23.39], [8.102, 0.451, 21.808], [1.342, 7.159, 18.106], [8.058, 2.203, 23.767], [8.104, 7.45, 21.808], [3.065, 0.651, 19.729], [1.596, 5.593, 20.154], [6.69, 2.201, 22.292], [2.427, 4.436, 14.798], [9.305, 9.047, 16.506], [7.464, 3.89, 14.607], [2.852, 0.452, 21.803], [5.574, 0.451, 22.0], [9.355, 0.45, 23.391], [0.324, 0.451, 21.996], [1.437, 5.703, 22.286], [2.787, 7.297, 19.593], [5.249, 2.2, 23.817], [6.69, 9.201, 22.289], [8.367, 0.117, 19.738], [5.576, 7.45, 21.999], [9.352, 3.95, 23.394], [8.058, 9.204, 23.765], [5.535, 5.897, 18.117], [2.85, 3.951, 21.806], [10.499, 5.701, 23.814], [9.672, 3.561, 18.553], [5.406, 9.32, 17.227], [7.746, 7.339, 15.584], [2.158, 0.506, 17.869], [4.434, 5.437, 14.293], [5.726, 1.519, 14.276], [5.556, 6.264, 16.203], [0.518, 9.2, 17.855], [6.869, 9.856, 15.5], [8.717, 3.868, 12.782], [4.438, 7.387, 12.614], [2.721, 7.322, 14.437], [0.396, 9.686, 12.145], [0.651, 2.189, 17.661], [0.714, 6.016, 14.51], [1.581, 9.495, 15.972], [7.947, 5.932, 12.843], [7.177, 4.408, 17.951]]}, "structure_after_r2SCAN": {"cell_angstrom": [10.5, 10.5, 29.0], "elements": "O O O O O O O O O Si O O Si Si O Si Si Si O O O O O O O Si O O O O O Si O O O O O O O O O O Si Si Si O Si O O O Si O O O Si Si O O Si Si Si O Si O Si Si O O Si O Si Si O Hf O O O O O O O Hf Hf O O O Hf Hf O Hf O O O Hf Hf O Hf O O O Hf O O O O O O Hf O O O O Hf O O Hf O Hf Hf O O O O Hf O Hf O O O O O Hf O Hf Hf O Hf Hf O Hf O Hf O O O Y Sr O Sr Sr O Y O Y O O O Y Sr O O O", "tags": "100100010010101110101101110110001101111000110010000000101110111110110000222121121221112121122211111112121211212221111122122112111222221221222122111111111111111111", "positions_angstrom": [[2.557, 2.597, 10.141], [7.977, 2.748, 6.81], [0.426, 9.484, 7.393], [2.868, 9.544, 12.482], [2.584, 2.646, 5.683], [4.185, 0.449, 6.144], [9.515, 9.741, 5.206], [1.544, 5.785, 9.771], [2.039, 4.202, 7.709], [7.746, 1.691, 8.006], [1.663, 0.187, 10.295], [6.371, 1.012, 7.549], [2.601, 1.162, 9.409], [0.568, 9.525, 5.766], [8.05, 5.293, 19.135], [5.258, 4.911, 9.54], [1.571, 5.535, 11.386], [9.56, 9.828, 8.18], [8.568, 0.177, 11.459], [1.297, 8.131, 5.269], [8.35, 6.08, 10.169], [6.41, -0.255, 10.208], [8.597, 4.931, 5.569], [9.251, 7.933, 11.831], [7.599, 2.007, 9.617], [3.612, 3.267, 11.195], [0.085, 3.268, 6.181], [9.008, 3.115, 13.854], [5.517, 5.948, 10.745], [8.351, 9.051, 7.425], [9.152, 0.88, 8.01], [5.559, 10.349, 6.802], [4.051, 2.665, 12.571], [0.393, 4.767, 12.126], [2.138, 6.81, 7.445], [4.079, 0.558, 9.64], [9.734, 9.269, 9.667], [6.628, 1.77, 12.073], [3.015, 4.748, 11.591], [9.245, 4.48, 8.153], [2.243, 1.184, 7.835], [7.773, 6.522, 7.52], [8.061, 6.886, 11.576], [2.894, 7.934, 12.973], [9.147, 3.828, 6.644], [1.614, 5.299, 5.386], [1.107, -0.201, 15.656], [8.038, 7.598, 5.183], [1.598, 0.23, 5.433], [6.657, 4.666, 8.78], [1.607, 3.85, 6.191], [4.051, 5.562, 8.703], [10.165, 6.702, 6.549], [6.602, 9.758, 5.662], [7.26, 0.958, 10.866], [1.216, 6.734, 6.11], [2.68, -0.234, 15.374], [6.786, 7.907, 11.534], [5.03, 9.774, 9.558], [2.69, 1.112, 6.266], [5.281, 7.434, 11.299], [1.82, 7.031, 12.097], [9.554, 9.418, 11.267], [4.504, 8.446, 10.317], [1.643, 10.542, 11.924], [8.066, 5.465, 8.7], [4.91, 3.514, 10.227], [1.624, 1.453, 12.664], [8.619, 6.443, 6.147], [5.19, 9.317, 8.034], [2.451, 5.576, 8.457], [8.099, 9.102, 5.813], [4.249, 3.338, 21.495], [2.78, 6.839, 22.883], [1.484, 1.592, 23.258], [5.449, 1.654, 16.079], [3.926, 8.588, 23.308], [5.736, -0.443, 17.632], [8.37, 0.072, 17.918], [6.779, 3.34, 21.305], [0.436, 1.258, 15.209], [5.366, 5.088, 21.786], [0.115, 1.592, 21.783], [0.37, 1.541, 19.527], [5.503, 5.14, 19.672], [2.961, 1.628, 19.487], [0.116, 8.59, 21.78], [-0.966, 4.859, 17.811], [-1.323, 1.588, 23.309], [4.396, 1.392, 17.88], [2.766, 5.098, 19.25], [1.485, 8.593, 23.255], [1.483, 5.095, 23.256], [2.779, -0.161, 22.885], [6.83, 3.605, 19.183], [3.409, 3.234, 17.625], [1.836, 3.318, 19.092], [3.288, -0.31, 17.959], [0.48, 3.465, 17.543], [8.043, 1.437, 15.688], [6.938, -0.26, 16.042], [1.529, 6.84, 21.298], [5.751, 6.905, 17.57], [3.924, 5.088, 23.308], [2.936, 7.199, 17.934], [6.734, 5.092, 23.262], [5.867, 1.632, 19.4], [7.079, 3.179, 15.913], [-1.001, 3.341, 21.496], [5.623, 8.576, 19.776], [-1.0, 6.841, 21.495], [-1.322, 8.59, 23.308], [8.03, 6.84, 22.888], [0.677, 8.636, 19.518], [8.128, 8.334, 19.084], [0.432, 2.795, 13.775], [8.404, 4.926, 16.132], [6.751, 6.916, 19.22], [2.778, 3.338, 22.886], [6.78, -0.16, 21.304], [0.032, 6.611, 17.541], [6.736, 1.592, 23.263], [6.781, 6.839, 21.304], [1.716, -0.003, 19.193], [0.271, 5.011, 19.65], [5.367, 1.591, 21.788], [1.389, 4.199, 14.613], [7.996, 8.56, 16.03], [6.214, 4.036, 14.352], [1.529, -0.159, 21.299], [4.251, -0.159, 21.496], [8.032, -0.161, 22.887], [-0.999, -0.16, 21.492], [0.114, 5.092, 21.782], [1.45, 6.706, 19.109], [3.926, 1.589, 23.313], [5.367, 8.59, 21.785], [6.946, -0.461, 19.217], [4.253, 6.839, 21.495], [8.029, 3.34, 22.89], [6.735, 8.593, 23.261], [4.25, 5.349, 17.742], [1.527, 3.341, 21.301], [9.176, 5.091, 23.31], [8.288, 3.016, 17.964], [3.869, 8.502, 16.392], [6.658, 6.653, 15.179], [0.736, -0.09, 17.336], [3.708, 4.654, 14.108], [4.386, 0.674, 13.839], [4.244, 5.95, 15.908], [-0.857, 8.683, 17.426], [5.518, 9.304, 14.99], [7.457, 3.72, 12.632], [4.404, 7.345, 12.641], [2.643, 7.621, 14.519], [0.315, 9.715, 12.204], [-0.716, 1.613, 17.217], [0.338, 6.626, 14.394], [0.241, 8.958, 15.37], [7.874, 5.926, 12.821], [5.914, 3.969, 17.43]]}, "run_times": ["melt and quench of 2 cells with the learned potential PET-MAD, 64 runs (162 atoms): 1,998 to 7,492 s each on 4 vCPUs (AMD EPYC, Intel Xeon).", "r²SCAN relaxation, 128 runs (162 atoms): 122 to 1,138 s each on 16 vCPUs (AMD EPYC, Intel Xeon).", "HSE06 single point, 4 runs (162 atoms): 464 to 1,174 s each on 16 vCPUs (AMD EPYC, Intel Xeon)."]}